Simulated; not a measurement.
{"formula": "TiAl", "space_group": "P4/mmm", "property": "relaxed structure and ground state", "method": {"name": "B3LYP", "program": "dft", "in_general": "The crystal is relaxed with density functional theory in a plane-wave PAW code, using B3LYP, a hybrid functional that was fitted to molecules, with a fifth of exact exchange, with spin. DFT starts from a learned potential's guess (PET-MAD or PET-OMat) where that lies near the starting structure, and from the starting structure too where the guess goes far. A few collinear magnetic orders are tried wherever a moment survives, and the relaxation keeps the starting symmetry unless such an order lowers it. All this is at 0 K, for perfectly ordered crystals, without zero-point energy, spin–orbit coupling, a Hubbard U or long-range dispersion forces. Here r²SCAN relaxes each crystal first and searches its magnetic orders. B3LYP then relaxes it again on a coarser k-mesh, and its energy is corrected to the usual mesh by the change that r²SCAN shows between the two. In HSE06, where we tested it, that leaves an error of about 2 meV per atom in an insulator, and up to 20 in a metal. Where both functionals give a crystal no moments and a gap of over 0.15 eV, and r²SCAN shows that the coarser mesh displaces its structure, that is corrected in the same way.", "caveats": ["In a magnetic alloy or element, B3LYP has several states of the d orbitals, and one of lower symmetry may lie below this one. In our tests in HSE06 one did in four of eight such metals, by 0.04 to 0.21 eV per atom."]}, "notes": ["In a magnetic alloy or element, B3LYP has several states of the d orbitals, and one of lower symmetry may lie below this one. In our tests in HSE06 one did in four of eight such metals, by 0.04 to 0.21 eV per atom.", "B3LYP began from r²SCAN's result, and ran on a coarser k-mesh. Its energy is corrected to the usual mesh by the change that r²SCAN shows between the two, which in a metal leaves it uncertain by 5 to 20 meV per atom."], "values": {"volume_Å3_per_atom": 16.54, "density_g_per_cm3": 3.76, "band_gap_eV": 0.0, "magnetic_order": "antiferromagnetic", "net_spin_moment_μB_per_formula_unit": 0.0, "largest_atomic_spin_moment_μB": 0.98}, "structure": {"cell": {"a": 2.827, "c": 4.139}, "sites": [["Ti", "1a", 0, 0, 0], ["Al", "1d", 0.5, 0.5, 0.5]], "relaxed_in": "B3LYP", "starting_structure": "a calculated one from the Materials Project", "before_relaxation": {"space_group": "P4/mmm", "cell": {"a": 2.811, "c": 4.066}, "sites": [["Ti", "1a", 0, 0, 0], ["Al", "1d", 0.5, 0.5, 0.5]]}}, "notes_on_the_results": {"notes": ["Relaxed TiAl: space group P4/mmm, 2 atoms in the primitive cell, 16.54 Å³ per atom, 3.76 g/cm³", "Neighbours: Ti has 4 Ti at 2.83 Å and 8 Al at 2.88 Å [cuboctahedron]. Al has 4 Al at 2.83 Å and 8 Ti at 2.88 Å [cuboctahedron].", "Formation energy: −0.495 eV per atom, from hcp Ti (space group P6_3/mmc) and fcc Al (space group Fm-3m).", "Magnetism: undecided, since the lowest states are too close to rank with confidence. The results here are for one of them, which is antiferromagnetic, with no net moment. That doubt is from r²SCAN's search. Spins are opposed in all of the Ti–Ti pairs at 2.83 Å and in none at 4.00 Å. The spins form alternating (111) layers, 1.8 Å apart. The moments within atomic spheres, whose radii are about 0.4 of each atom's shortest bond and so grow with it, are Ti ±0.98 μB. This order is the lowest that a search in r²SCAN found from eight collinear starts. In r²SCAN itself, the best order with opposed spins lies 1.1 meV per Ti below parallel spins.", "r²SCAN had relaxed the crystal to 16.09 Å³ per atom.", "Band gap (B3LYP): none, so it is a metal."]}, "run_times": {"this_calculation": ["r²SCAN single point, 15 runs: from 3 s (2 atoms, 256 k-points, spin-polarised) to 17 s (4 atoms, 864 k-points, spin-polarised, light settings) on 4 vCPUs, summing to 2.0 min.", "r²SCAN relaxation, 4 runs (2 atoms): from 9 s (6,358 k-points, 4 steps) to 29 s (6,400 k-points, 6 steps) on 4 vCPUs (Intel Xeon), summing to 59 s.", "r²SCAN relaxation (4 atoms, 3,200 k-points, spin-polarised, 5 steps): 13 s on 16 vCPUs (Intel Xeon).", "B3LYP single point, 3 runs: from 76 s (2 atoms, 1,728 k-points) to 16 min (4 atoms, 864 k-points, spin-polarised) on 16 vCPUs (Intel Xeon), summing to 21 min.", "B3LYP relaxation (4 atoms, 864 k-points, spin-polarised, 5 steps): 12 min on 16 vCPUs (AMD EPYC).", "Together these used 9.1 vCPU-hours."]}}